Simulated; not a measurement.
{"subject": "β-Ga₂O₃ with Sn on 2.5% of the Ga sites (9.5×10²⁰ cm⁻³)", "series": ["Dopants on 2.5% of the Ga sites of β-Ga₂O₃ (9.5×10²⁰ cm⁻³)", "Sn on Ga in β-Ga₂O₃"], "host": {"name": "β-Ga₂O₃", "space_group": "C2/m", "conventional_vectors_ang": {"a": [12.256, 0.0, 0.005], "b": [0.0, 3.04, 0.0], "c": [-1.389, 0.0, 5.641]}, "about": "Its lattice was relaxed beforehand in our DFT code, with r²SCAN.", "conduction_edge_at": "Γ", "valence_edge_at": "a point 0.70 Å⁻¹ from Γ"}, "cell": {"about": "One neutral dopant in a periodic cell with the undoped lattice, so the dopants form an ordered array, all of them substitutional, with no pairs, clusters or compensating defects. It doesn't show whether so much can be dissolved, or how much of it would be active in a real sample. In particular, one neutral dopant can't form a negative DX centre by taking another's electron.", "formula": "Ga39O60Sn", "nearest_dopants_apart_ang": 10.6, "vectors_ang": [[4.74, 7.599, 5.643], [-4.74, 7.599, -5.643], [-2.777, 0.0, 11.282]]}, "structure": {"method": "r²SCAN in VASP 6.6.1 (our patched build), on a k-mesh of 3×3×3, through Γ, with our own optimiser. PBEsol first relaxed 12 starts with no symmetry in a cell of 60 atoms: the dopant on each of the 2 distinct sites, and on the best one or two, with its neighbours moved out or in, with a bond broken in either of two ways, and shaken. r²SCAN then relaxed the lowest few there, each with the symmetry that it nearly had, and the best once more with no symmetry and a bond stretched. The lowest, and up to three others that might be lower at this concentration, were then relaxed in this cell. A form with less symmetry is taken only if it's lower by about 0.03 eV. In r²SCAN, a dopant whose valence differs from the replaced atom's began with a moment, and unless one is given lost it, or was lower without it. A hybrid's own relaxation, which wasn't run, might trap a carrier that this leaves free.", "site": "Ga 4i, beside 6 O", "point_group": "m", "keeps_the_site's_symmetry": true, "dopant's_move_ang": 0.02, "bonds_ang": ["O 2.022", "O 2.029", "O 2.029", "O 2.078", "O 2.109", "O 2.109"], "the_replaced_atom's_bonds_ang": ["O 1.938", "O 1.945", "O 1.945", "O 2.012", "O 2.073", "O 2.073"], "atoms_near_the_dopant_ang": ["Sn 0.000 0.000 0.000", "O 1.989 0.000 0.361", "O -0.381 1.593 1.197", "O -0.382 -1.593 1.197", "O -1.955 0.000 -0.706", "O 0.162 1.547 -1.424", "O 0.162 -1.547 -1.424", "Ga -0.007 3.105 -0.008", "Ga -0.007 -3.105 -0.008", "Ga -1.762 1.544 -2.140", "Ga -1.762 -1.544 -2.140", "Ga -3.297 0.000 0.622", "O 1.103 0.000 3.172", "Ga 0.112 -1.540 2.984", "Ga 0.112 1.540 2.984", "Ga 2.963 -1.556 0.632", "Ga 2.963 1.556 0.632", "O 2.476 0.000 -2.407", "Ga 1.512 1.531 -2.744", "Ga 1.512 -1.531 -2.744", "O -1.370 0.000 -3.249", "O 1.899 -3.034 0.331", "O 1.899 3.034 0.331", "O -2.742 0.000 2.371", "O -1.893 3.032 -0.705", "O -1.893 -3.032 -0.705"]}, "lattice_strain": {"method": "r²SCAN in VASP 6.6.1 (our patched build): the doped cell's stress, less the undoped cell's and corrected for the plane waves' cutoff and the forces left on its atoms, over the host's stiffness. This is the strain that would free the cell, to first order, averaged over the dopant's orientations. It includes the free carriers' own effect. The bands below are at the undoped lattice, and the gap's further change is the undoped host's under this strain, in r²SCAN.", "known_error": "Against measured lattices, for 17 dopants in Si, Ge, diamond, GaAs, GaSb and two oxides, the median error in the strain over the dopants' density was 0.25 Å³, or 9%, with every sign right, which passed our check. In those oxides, Nb's in SrTiO₃ was 1% too large, and Sn's in In₂O₃ 37% too small. It has no layered host.", "mean_linear_strain_percent": 0.408, "by_axis_percent": {"along a": 0.453, "along b": 0.402, "normal to a and b": 0.37}, "linear_strain_over_the_dopants'_density_ang3": 4.29, "gap's_further_change_eV": -0.098}, "bands": {"method": "Each method is a self-consistent run in VASP 6.6.1 (our patched build) on the structure above, with a Gaussian smearing of 0.08 eV and no spin–orbit coupling. Our own script unfolds its orbitals by projecting them on the host's Bloch states. A doped cell's band edge is where most of the weight of the host's edge state has gone, so the dopant's own states may lie in the gap beyond it. Where the dopant splits degenerate states, an edge or valley is the mean of those that fold onto one k-point of the cell. Changes are from the same cell with no dopant, and an edge's own shift is against the mean potential at the cores of the host's atoms beyond the dopant's neighbours. A share on an atom is that of the weight within all the atoms' spheres. Carriers count as free where over half of their orbital (or 35%, if that gives a whole number of them) lies on the host's few states nearest the edge, or nearly all on its nearest dozen, and the edge itself holds some. Two filled orbitals that share one such state evenly count as one. The plane waves reach 430 eV, with the PAW files Ga_d_GW, O_GW and Sn_d. The undoped host's Fermi surface for that many carriers comes from fine k-meshes of its primitive cell, in the same method, at 0 K, and gives the rigid bands' values. The unfolded band's shift and slope at one pair of k-points then give the values with the dopant, and those with the same carriers in a uniform background in its place. Those points lie away from the array's Bragg planes, on HSE06's surface for the nearest of 0.5, 1, 2 or 3 carriers in the cell. An ordered array also slows an orbital just by mixing in the host's states that it folds nearby, as a random alloy wouldn't. So the slope is divided by that which the same mixture of up to 14 of the nearest would have in the rigid bands. The Fermi level and the edges keep the array's repulsion between those states, except among nearly level ones, whose mean is taken. The optical mass is ne²/ε₀ωp², with ωp unscreened, so a measured plasma edge lies lower by about √ε∞. It has no enhancement by phonons. None of these functionals has the carriers' dynamical screening, which narrows a real doped crystal's gap, and only the hybrid has part of their exchange. The absorption edge is the lowest vertical transition that the carriers don't block, whether or not it's allowed, with no excitons or band tails. The band that holds no carriers is taken to shift as its edge does. The array folds host states near the conduction edge onto each other, and the dopant's self-consistent potential mixes them. The scattering potential is the root-mean-square matrix element between those that first become nearly level, about 1.19 eV from the edge and 0.67 Å⁻¹ apart, times the cell's volume. Where a second band is nearly level at the same wavevector, the mean includes the element with it too, which may be zero by symmetry. In the Born approximation the rate of scattering between them goes as its square. It isn't a mobility, and says nothing of scattering between other states. It's left out where the dopant mixes them strongly with further levels.", "known_error": "The masses missed our check against measured plasma energies: for 10 pairs of host and dopant, HSE06's median error was 32%, and the meta-GGAs' 19 to 34%. In HSE06, Mo in In₂O₃ got no mass, and counts as a miss. P in Ge was within 1%, Sn in In₂O₃ about 10% too light, C in GaAs 45% too heavy, and Nb in SrTiO₃ 65% too light. Two labs' masses for Al in ZnO themselves differ by a factor of 1.8. The rise of the absorption edge, or of the Fermi level over the valence edge, missed our check: for 10 donors in oxides and GaN, HSE06's was always above the measured one, by a median of 0.24 eV, or 82%, and the meta-GGAs' by 0.23 to 0.29 eV. It had the right order in 39 of the 41 pairs of one lab's samples that differ by over 0.05 eV. The gap's narrowing by carriers missed our check: for Si in β-Ga₂O₃ and Zn in GaAs, HSE06 gave only about 12% of that inferred from measurements, and the meta-GGAs about 5%. In our tests on F in ZnO and Al in Si, a cutoff of 620 eV with finer grids moved the meta-GGAs' change of gap, Fermi level and mass by at most 1%. For Al in 54 atoms of Si, a finer k-mesh moved HSE06's by 3%, 1% and under 1%. The array's shape matters. For 147 dopants in two shapes of cell, scaled to one concentration, r²SCAN's change of gap differed by a median of 0.012 eV (28% of it), and for one in ten by over 0.04 eV, or more than its own size. Between two shapes of cell, for 120 donors and acceptors in r²SCAN, the dopant's effect on the Fermi level differed by a median of 0.006 eV (2% of its depth), and for one in ten by over 0.04 eV (9%). Its effect on the mass differed by under 4% of the mass for nine in ten.", "HSE06, a screened hybrid": {"k_mesh": "2×2×2, shifted off Γ", "spin": "It was run without spin.", "outcome": "Each dopant gives 1 free electron to the host's conduction band, or 9.5×10²⁰ cm⁻³.", "undoped_gap_eV": 4.151, "gap_change_eV": -0.163, "conduction_edge": {"shift_eV": -0.2, "weight_kept_percent": 99, "on_the_dopant_percent": 3.8}, "valence_edge": {"shift_eV": -0.037, "weight_kept_percent": 97, "on_the_dopant_percent": 0.0}, "free_electrons": {"with_the_dopant": {"fermi_level_above_the_conduction_edge_eV": 1.055, "fermi_level_above_the_valence_edge_eV": 5.044, "absorption_edge's_rise_eV": 0.902, "optical_mass_in_electron_masses": 0.406, "unscreened_plasma_energy_eV": 1.8}, "undoped_in_a_uniform_background": {"gap_change_eV": -0.108, "fermi_level_above_the_conduction_edge_eV": 1.071, "absorption_edge's_rise_eV": 0.973, "optical_mass_in_electron_masses": 0.403, "unscreened_plasma_energy_eV": 1.8}, "undoped_with_rigid_bands": {"fermi_level_above_the_conduction_edge_eV": 1.044, "absorption_edge's_rise_eV": 1.053, "optical_mass_in_electron_masses": 0.412, "optical_mass_by_axis": {"along a": 0.423, "along b": 0.41, "normal to a and b": 0.404}, "unscreened_plasma_energy_eV": 1.78, "states_at_the_fermi_level_per_eV_cm3": 1.7e+21}}, "band_at_the_fermi_surface": {"slope_over_the_undoped_band's": 1.02, "with_only_the_seven_nearest_put_down_to_the_array": 1.01, "with_the_array's_own_slowing": 0.99, "weight_kept_percent": 96, "on_the_dopant_percent": 5.1, "mostly_in_its_shell": "s", "on_the_replaced_atom_when_undoped_percent": 1.3}, "scattering_potential_for_electrons_eV_ang3": 100.0}, "r²SCAN, a meta-GGA": {"k_mesh": "3×3×3, through Γ", "spin": "It was run without spin.", "outcome": "Each dopant gives 1 free electron to the host's conduction band, or 9.5×10²⁰ cm⁻³.", "undoped_gap_eV": 2.964, "gap_change_eV": -0.059, "conduction_edge": {"shift_eV": -0.096, "weight_kept_percent": 99, "on_the_dopant_percent": 3.3}, "valence_edge": {"shift_eV": -0.038, "weight_kept_percent": 97, "on_the_dopant_percent": 0.0}, "free_electrons": {"with_the_dopant": {"fermi_level_above_the_conduction_edge_eV": 1.034, "fermi_level_above_the_valence_edge_eV": 3.939, "absorption_edge's_rise_eV": 0.978, "optical_mass_in_electron_masses": 0.427, "unscreened_plasma_energy_eV": 1.75}, "undoped_in_a_uniform_background": {"gap_change_eV": -0.012, "fermi_level_above_the_conduction_edge_eV": 1.046, "absorption_edge's_rise_eV": 1.036, "optical_mass_in_electron_masses": 0.425, "unscreened_plasma_energy_eV": 1.76}, "undoped_with_rigid_bands": {"fermi_level_above_the_conduction_edge_eV": 1.043, "absorption_edge's_rise_eV": 1.045, "optical_mass_in_electron_masses": 0.425, "optical_mass_by_axis": {"along a": 0.436, "along b": 0.424, "normal to a and b": 0.416}, "unscreened_plasma_energy_eV": 1.76, "states_at_the_fermi_level_per_eV_cm3": 1.7e+21}, "rigid_bands'_change_with_spin_orbit_coupling": {"fermi_level's_depth_eV": 0.0, "optical_mass_percent": 0}}, "band_at_the_fermi_surface": {"slope_over_the_undoped_band's": 1.0, "with_only_the_seven_nearest_put_down_to_the_array": 0.99, "with_the_array's_own_slowing": 0.98, "weight_kept_percent": 97, "on_the_dopant_percent": 4.2, "mostly_in_its_shell": "s", "on_the_replaced_atom_when_undoped_percent": 1.3}, "scattering_potential_for_electrons_eV_ang3": 81.0}, "TASK, a meta-GGA made for band gaps": {"k_mesh": "3×3×3, through Γ", "spin": "It was run without spin.", "outcome": "Each dopant gives 1 free electron to the host's conduction band, or 9.5×10²⁰ cm⁻³.", "undoped_gap_eV": 4.059, "gap_change_eV": -0.098, "conduction_edge": {"shift_eV": -0.138, "weight_kept_percent": 98, "on_the_dopant_percent": 3.8}, "valence_edge": {"shift_eV": -0.039, "weight_kept_percent": 97, "on_the_dopant_percent": 0.0}, "free_electrons": {"with_the_dopant": {"fermi_level_above_the_conduction_edge_eV": 0.954, "fermi_level_above_the_valence_edge_eV": 4.914, "absorption_edge's_rise_eV": 0.859, "optical_mass_in_electron_masses": 0.443, "unscreened_plasma_energy_eV": 1.72}, "undoped_in_a_uniform_background": {"gap_change_eV": -0.034, "fermi_level_above_the_conduction_edge_eV": 0.976, "absorption_edge's_rise_eV": 0.945, "optical_mass_in_electron_masses": 0.437, "unscreened_plasma_energy_eV": 1.73}, "undoped_with_rigid_bands": {"fermi_level_above_the_conduction_edge_eV": 0.971, "absorption_edge's_rise_eV": 0.974, "optical_mass_in_electron_masses": 0.438, "optical_mass_by_axis": {"along a": 0.456, "along b": 0.433, "normal to a and b": 0.427}, "unscreened_plasma_energy_eV": 1.73, "states_at_the_fermi_level_per_eV_cm3": 1.8e+21}}, "band_at_the_fermi_surface": {"slope_over_the_undoped_band's": 0.99, "with_only_the_seven_nearest_put_down_to_the_array": 0.98, "with_the_array's_own_slowing": 0.95, "weight_kept_percent": 94, "on_the_dopant_percent": 5.8, "mostly_in_its_shell": "s", "on_the_replaced_atom_when_undoped_percent": 1.3}, "scattering_potential_for_electrons_eV_ang3": 110.0}, "LAK, a meta-GGA made for gaps and bonding": {"k_mesh": "3×3×3, through Γ", "spin": "It was run without spin.", "outcome": "Each dopant gives 1 free electron to the host's conduction band, or 9.5×10²⁰ cm⁻³.", "undoped_gap_eV": 3.245, "gap_change_eV": -0.049, "conduction_edge": {"shift_eV": -0.087, "weight_kept_percent": 99, "on_the_dopant_percent": 3.3}, "valence_edge": {"shift_eV": -0.038, "weight_kept_percent": 97, "on_the_dopant_percent": 0.0}, "free_electrons": {"with_the_dopant": {"fermi_level_above_the_conduction_edge_eV": 1.016, "fermi_level_above_the_valence_edge_eV": 4.212, "absorption_edge's_rise_eV": 0.968, "optical_mass_in_electron_masses": 0.428, "unscreened_plasma_energy_eV": 1.75}, "undoped_in_a_uniform_background": {"gap_change_eV": -0.005, "fermi_level_above_the_conduction_edge_eV": 1.026, "absorption_edge's_rise_eV": 1.023, "optical_mass_in_electron_masses": 0.426, "unscreened_plasma_energy_eV": 1.75}, "undoped_with_rigid_bands": {"fermi_level_above_the_conduction_edge_eV": 1.024, "absorption_edge's_rise_eV": 1.026, "optical_mass_in_electron_masses": 0.427, "optical_mass_by_axis": {"along a": 0.436, "along b": 0.425, "normal to a and b": 0.419}, "unscreened_plasma_energy_eV": 1.75, "states_at_the_fermi_level_per_eV_cm3": 1.7e+21}}, "band_at_the_fermi_surface": {"slope_over_the_undoped_band's": 1.0, "with_only_the_seven_nearest_put_down_to_the_array": 0.99, "with_the_array's_own_slowing": 0.98, "weight_kept_percent": 97, "on_the_dopant_percent": 4.2, "mostly_in_its_shell": "s", "on_the_replaced_atom_when_undoped_percent": 1.3}, "scattering_potential_for_electrons_eV_ang3": 77.0}, "agreement": "The methods agree on the number of free carriers. At the undoped lattice the gap narrows in HSE06, r²SCAN, TASK and LAK. Against the rigid bands', the optical mass changes by no more than 8% in HSE06, r²SCAN, TASK and LAK."}, "run_times": ["PBEsol relaxation of a doped cell in VASP, 12 runs (60 atoms): 178 to 523 s each on 8 vCPUs (AMD EPYC, Intel Xeon).", "r²SCAN relaxation of a doped cell in VASP, 4 runs (60 to 100 atoms): 1,528 to 2,940 s each on 32 vCPUs (AMD EPYC, Intel Xeon).", "r²SCAN bands of the doped cell in VASP (100 atoms): 1,510 s on 32 vCPUs (AMD EPYC).", "r²SCAN bands of the undoped cell in VASP (100 atoms): 1,295 s on 32 vCPUs (AMD EPYC).", "r²SCAN bands of the undoped cell with carriers in a uniform background in VASP (100 atoms): 778 s on 32 vCPUs (Intel Xeon).", "TASK bands of the doped cell in VASP (100 atoms): 1,677 s on 32 vCPUs (AMD EPYC).", "TASK bands of the undoped cell in VASP (100 atoms): 990 s on 32 vCPUs (AMD EPYC).", "TASK bands of the undoped cell with carriers in a uniform background in VASP (100 atoms): 1,483 s on 32 vCPUs (AMD EPYC).", "LAK bands of the doped cell in VASP (100 atoms): 774 s on 32 vCPUs (AMD EPYC).", "LAK bands of the undoped cell in VASP (100 atoms): 1,536 s on 32 vCPUs (AMD EPYC).", "LAK bands of the undoped cell with carriers in a uniform background in VASP (100 atoms): 1,179 s on 32 vCPUs (AMD EPYC).", "HSE06 bands of the doped cell in VASP (100 atoms): 12,256 s on 32 vCPUs (AMD EPYC).", "HSE06 bands of the undoped cell in VASP (100 atoms): 15,201 s on 32 vCPUs (AMD EPYC).", "HSE06 bands of the undoped cell with carriers in a uniform background in VASP (100 atoms): 10,836 s on 32 vCPUs (AMD EPYC).", "r²SCAN stress of the doped cell in VASP (100 atoms): 1,680 s on 32 vCPUs (AMD EPYC).", "r²SCAN stress of the undoped cell in VASP (100 atoms): 1,698 s on 32 vCPUs (AMD EPYC)."]}